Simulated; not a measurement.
{"material": "rock-salt MgO with 1 Ba for Mg in 16 formula units, stress-free", "wanted": "its permittivity, soft modes and gap, as a capacitor's dielectric", "series": ["rock-salt MgO with 1 M for Mg in 16 formula units, stress-free: M changes", "rock-salt MgO with n times 1 Ba for Mg, with its cations in a quasi-random order, stress-free: the share changes", "rock-salt MO with 1 Ba for M in 16 formula units, stress-free: M changes"], "method": "Plane-wave PAW DFT in VASP 6.6.1 (a patched build, r10), at 0 K and without spin, in a neutral periodic cell, Mg₁₅BaO₁₆. It has a cutoff of 600 eV, mostly the GW potentials, a correction for Pulay stress, and 16 k-points, moved a quarter of a step off Γ. The learned potential PET-MAD searched for distortions from 34 shaken starts, and PBEsol relaxed its lowest minimum. Each functional relaxed the atoms and the lattice itself, and went on downhill wherever a vibration at Γ was unstable, alone or with a strain, whose stiffness was taken from the learned potential. So only distortions with this cell's period were tried. Force constants are by central differences: along all 93 directions in PBEsol, and along the soft and polar ones (9 in r²SCAN+rVV10 and 9 in the LDA) in the others, with PBEsol's between the rest. Optical permittivities and Born charges are by perturbation theory, which VASP doesn't have for meta-GGAs. So each permittivity that is labelled r²SCAN+rVV10 has that functional's structure and forces, but PBEsol's optical part and Born charges on that structure. For fields of 1 MV/cm, the atoms are relaxed at fixed strain under the field's forces on their zero-field Born charges, with the symmetry that the field leaves. Gaps are on a finer mesh through Γ. A hybrid's is for the r²SCAN+rVV10 structure, as PBEsol's gap there plus the hybrid's change from it on a coarse mesh. The dielectric-dependent hybrid is PBE0 with its share of exact exchange set to 1 over PBEsol's mean optical permittivity there.", "definitions": "Permittivities are relative and at fixed strain, for one domain with classical ions at 0 K, and have no part from moving walls, hopping defects or carriers. a, b and c are the conventional axes of the ideal rock-salt structure, as this cell deforms them. Where it shears them, values along a, b and c are along the three perpendicular directions that lie nearest to them. A mean is a third of the trace. A numerical range is for every force constant being 0.1 eV/Å² stiffer or softer, and a permittivity is given as over a value where a direction that carries a dipole is too flat to resolve. The permittivity between two fields is the change in electric displacement over the change in field, each applied to the relaxed cell. An axis's soft mode is the lowest transverse vibration that gives at least a tenth of the ions' permittivity along it, or else the one that gives most. Where several give about a tenth, a slight change in the forces can change which that is. A negative frequency is an imaginary one. A polar distortion is one that allows a polarisation which the ions on their ideal sites wouldn't, and may be only a dopant's off-centring. Shifts are from the nearest ideal sites, less the anions' mean shift. Their polarisation has no part from the electrons, and includes that of the atoms that move around a dopant or vacancy, which isn't ferroelectricity. Space groups hold within 0.012 Å, and coordinations are Hoppe's effective ones. A cell's framework is the bonds of the cations on Mg's sites, up to 1.3 times each one's mean length. The cell counts as its phase while it keeps most of the ideal framework's bonds, gains few others, and keeps roughly its shape, so it may be tilted, distorted, or rebuilt around a dopant.", "known_errors": ["Against measurements, where the first method is judged by marks that were set beforehand. In these checks alone, a cell with any polar distortion counts as having a 1/ε of 0, since none of the measured crystals is ferroelectric.", "1/ε of rock-salt oxides at room temperature, in r²SCAN+rVV10, PBEsol and the LDA: 4 values are off by a mean 20%, 32% and 29%, or with signs −18%, −32% and −27% (mark 20%). That passes.", "1/ε between undoped oxides or their axes, in r²SCAN+rVV10, PBEsol and the LDA: 20 changes are off by 23%, 24% and 26% of their mean size (mark 50%); the sign is right in 20, 20 and 20 of 20 (mark 80%). That passes. Scored again afterwards, with each polar cell's own permittivity: 20 changes are off by 24%, 26% and 26% of their mean size; the sign is right in 20, 19 and 20 of 20.", "1/ε with doping or alloying, in rutile, perovskites and MgO, where Al in rutile has only a sign, in r²SCAN+rVV10, PBEsol and the LDA: 7 changes are off by 132%, 122% and 136% of their mean size (mark 50%); the sign is right in 8, 5 and 7 of 10 (mark 80%). That misses. Scored again afterwards, with each polar cell's own permittivity: 7 changes are off by 62%, 72% and 63% of their mean size; the sign is right in 8, 6 and 7 of 10.", "The permittivity in a field has no check against measurements for such oxides.", "Undoped oxides' soft modes at room temperature, in r²SCAN+rVV10, PBEsol and the LDA: 11 values are off by a mean 17%, 27% and 15%, or with signs −14%, −27% and −9% (mark 15%). That misses.", "Undoped oxides' lattice constants at room temperature, in r²SCAN+rVV10, PBEsol and the LDA: 12 values are off by a mean 0.2%, 0.3% and 1.2%, or with signs −0.2%, −0.3% and −1.2% (mark 0.5%). That passes.", "Undoped oxides' optical permittivity, which for the first method is PBEsol's on its structure, in r²SCAN+rVV10, PBEsol and the LDA: 7 values are off by a mean 15%, 16% and 15%, or with signs 15%, 16% and 15% (mark 10%). That misses.", "Undoped oxides' gaps, mostly optical ones, in HSE06, the dielectric-dependent hybrid, r²SCAN+rVV10, PBEsol and the LDA: 18 values are off by a mean 8%, 6%, 29%, 42% and 40%, or with signs −2.6%, 3.0%, −29%, −42% and −40% (mark 10%); 11 changes are off by 38%, 20%, 38%, 48% and 43% of their mean size (mark 50%); the sign is right in 10, 11, 10, 9 and 10 of 11 (mark 80%). That passes.", "Measured films of about Mg₁₃Be₃O₁₆ have a permittivity of 18 (Lee and others), nearly twice MgO's, which this method misses: r²SCAN+rVV10 gives about 9.6, against MgO's 9.5.", "A finer k-mesh moved a soft mode's force constant by up to 0.1 eV/Å² in rutile, anatase and SrTiO₃, which is about 3% of a permittivity of 100, and 30% of one of 1,000. Equivalent axes can differ by as much. Four cases were repeated whole on finer meshes, which moved their gaps by under 1%.", "In the first 63 repeats in Quantum ESPRESSO, with other potentials, PBEsol's 1/ε differed by a median 3%. Soft crystals differed more: KTaO₃'s permittivity was about 330 here and 2,500 there, and BaO's 109 and 75.", "A doped cell is one arrangement, and not an average over them. So the arrangement, and the cell's shape, can decide the sign of a change, and of a trend with the share.", "The learned potential slightly favours polar forms. Of the first 135 cells that were searched again from another seed, two ended lower, by 1 and 4 meV per formula unit. "], "static_permittivity_along_a_b_c": {"r²SCAN+rVV10": [21.2, 21.2, 21.2], "PBEsol": [21.0, 21.0, 21.0], "LDA": [19.9, 19.9, 19.9]}, "mean_static_permittivity": {"r²SCAN+rVV10": 21.2, "PBEsol": 21.0, "LDA": 19.9}, "optical_permittivity_along_a_b_c": {"PBEsol on the r²SCAN+rVV10 structure": [3.39, 3.39, 3.39], "PBEsol": [3.41, 3.41, 3.41], "LDA": [3.34, 3.34, 3.34]}, "along c (the most polarisable axis in PBEsol)": {"static_permittivity's_numerical_range": {"r²SCAN+rVV10": [20.2, 22.3], "PBEsol": [20.1, 22.0], "LDA": [19.1, 20.9]}, "permittivity_between_fields_of_±1_MV_per_cm": {"r²SCAN+rVV10": 21.0, "PBEsol": 20.9, "LDA": 19.9}, "polarisation_gained_in_each_field_uC_per_cm2": {"r²SCAN+rVV10": [1.77, 1.77], "PBEsol": [1.76, 1.76], "LDA": [1.67, 1.67]}, "energy_stored_in_each_field_J_per_cm3": {"r²SCAN+rVV10": [0.88, 0.88], "PBEsol": [0.88, 0.88], "LDA": [0.84, 0.84]}}, "soft_mode_along_a_b_c_per_cm": {"r²SCAN+rVV10": [96, 96, 96], "PBEsol": [101, 101, 101], "LDA": [99, 99, 99]}, "its_share_of_the_ions'_permittivity": {"r²SCAN+rVV10": [0.45, 0.45, 0.45], "PBEsol": [0.39, 0.39, 0.39], "LDA": [0.41, 0.41, 0.41]}, "the_cell's_lowest_and_highest_optical_vibration_per_cm": {"PBEsol": [101, 691]}, "gap_eV": {"r²SCAN+rVV10": 4.7, "PBEsol": 3.72, "LDA": 3.98, "HSE06": 5.63, "dielectric-dependent hybrid": 6.83}, "dielectric-dependent_hybrid's_share_of_exact_exchange": 0.295, "space_group": {"r²SCAN+rVV10": "Im-3m", "PBEsol": "Im-3m", "LDA": "Im-3m"}, "a_b_c_A": {"r²SCAN+rVV10": [4.315, 4.315, 4.315], "PBEsol": [4.333, 4.333, 4.333], "LDA": [4.285, 4.285, 4.285]}, "angles_deg": {"r²SCAN+rVV10": [90.0, 90.0, 90.0], "PBEsol": [90.0, 90.0, 90.0], "LDA": [90.0, 90.0, 90.0]}, "volume_per_formula_unit_A3": {"r²SCAN+rVV10": 20.08, "PBEsol": 20.33, "LDA": 19.66}, "mean_polar_shift_of_Mg_along_a_b_c_A": {"r²SCAN+rVV10": [0.0, 0.0, 0.0], "PBEsol": [0.0, 0.0, 0.0], "LDA": [0.0, 0.0, 0.0]}, "what_explains_them_in_r²SCAN+rVV10": {"by_element": {"Mg": {"mean_bond_A": 2.13, "shortest_bond_A": 1.918, "coordination": 5.8, "largest_shift_A": 0.08, "mean_PBEsol_born_charge_along_a_b_c_e": [2.01, 2.01, 2.01]}, "Ba": {"mean_bond_A": 2.397, "shortest_bond_A": 2.397, "coordination": 6.0, "largest_shift_A": 0.0, "mean_PBEsol_born_charge_along_a_b_c_e": [2.64, 2.64, 2.64]}, "O": {"largest_shift_A": 0.24, "mean_PBEsol_born_charge_along_a_b_c_e": [-2.05, -2.05, -2.05]}}, "framework's_bonds": {"ideal": 96, "lost": 0, "new": 0}, "valence_edge": {"over_the_mean_potential_at_the_oxygen_cores_eV": 121.61, "elements'_shares": {"O": 0.85, "Ba": 0.11}}, "conduction_edge": {"over_the_mean_potential_at_the_oxygen_cores_eV": 126.31, "elements'_shares": {"Mg": 0.51, "O": 0.48}}}, "changes": {"from": "rock-salt MgO, stress-free", "1000 over the mean static permittivity": {"r²SCAN+rVV10": -58.4, "PBEsol": -51.4, "LDA": -56.2, "methods_agree_on_the_sign": "yes"}, "the permittivity between fields of ±1 MV/cm along the most polarisable axis": {"r²SCAN+rVV10": 11.53, "PBEsol": 10.8, "LDA": 10.5, "methods_agree_on_the_sign": "yes"}, "the gap, in eV": {"r²SCAN+rVV10": -1.05, "PBEsol": -0.93, "LDA": -1.06, "HSE06": -1.03, "dielectric-dependent hybrid": -1.28, "methods_agree_on_the_sign": "yes"}}, "a_further_search": "A search three times as long as the first, from another seed, ended no more than 0.5 meV per formula unit lower in PBEsol.", "r²SCAN+rVV10_structure": {"cell_A": [[4.315, 4.315, 4.315], [4.315, 4.315, -4.315], [-4.315, 4.315, -4.315]], "fractional_positions": {"Mg": "0.2500 0.9931 0.7431; 0.9931 0.2500 0.2569; 0.9931 0.9931 0.0000; 0.9931 0.7638 0.7431; 0.9931 0.5069 0.4862; 0.5069 0.2500 0.7431; 0.2500 0.5069 0.2569; 0.2500 0.7500 0.5000; 0.5069 0.9931 0.5138; 0.7638 0.9931 0.2569; 0.7500 0.2500 0.5000; 0.7362 0.5069 0.7431; 0.5069 0.7362 0.2569; 0.5069 0.5069 0.0000; 0.7500 0.7500 0.0000", "Ba": "0.2500 0.2500 0.0000", "O": "0.0000 0.0000 0.5000; 0.9723 0.2500 0.7223; 0.9723 0.5277 0.0000; 0.5277 0.9723 0.0000; 0.2500 0.9723 0.2777; 0.5000 0.5000 0.5000; 0.0000 0.7500 0.2500; 0.2500 0.5277 0.7223; 0.2500 0.2500 0.5000; 0.5277 0.2500 0.2777; 0.7500 0.0000 0.7500; 0.5000 0.7500 0.7500; 0.2500 0.7500 0.0000; 0.7500 0.5000 0.2500; 0.7500 0.2500 0.0000; 0.7500 0.7500 0.5000"}}, "run_times": ["a search with the learned potential PET-MAD, 4 runs (16 to 32 atoms): 26 to 153 s each on 16 vCPUs (AMD EPYC, Intel Xeon).", "PBEsol relaxation in VASP, 3 runs (32 atoms): 75 to 108 s each on 32 vCPUs (AMD EPYC).", "PBEsol forces on displaced atoms in VASP (32 atoms): 429 s on 32 vCPUs (AMD EPYC).", "r²SCAN+rVV10 relaxation in VASP (32 atoms): 1,027 s on 32 vCPUs (AMD EPYC).", "PBEsol permittivity and Born charges by perturbation theory in VASP, 2 runs (32 atoms): 492 to 561 s each on 32 vCPUs (AMD EPYC, Intel Xeon).", "r²SCAN+rVV10 forces on displaced atoms in VASP, 2 runs (32 atoms): 235 to 607 s each on 32 vCPUs (AMD EPYC, Intel Xeon).", "r²SCAN+rVV10 relaxation under constant forces in VASP (32 atoms): 573 s on 32 vCPUs (AMD EPYC).", "r²SCAN+rVV10 levels on a fine mesh in VASP (32 atoms): 183 s on 32 vCPUs (AMD EPYC).", "PBEsol relaxation under constant forces in VASP (32 atoms): 107 s on 32 vCPUs (AMD EPYC).", "PBEsol levels on a fine mesh in VASP, 2 runs (32 atoms): 110 to 152 s each on 32 vCPUs (AMD EPYC).", "LDA relaxation in VASP (32 atoms): 129 s on 32 vCPUs (AMD EPYC).", "LDA forces on displaced atoms in VASP (32 atoms): 133 s on 32 vCPUs (AMD EPYC).", "LDA permittivity and Born charges by perturbation theory in VASP (32 atoms): 426 s on 32 vCPUs (AMD EPYC).", "LDA relaxation under constant forces in VASP (32 atoms): 121 s on 32 vCPUs (AMD EPYC).", "LDA levels on a fine mesh in VASP (32 atoms): 99 s on 32 vCPUs (AMD EPYC).", "HSE06 single point in VASP, 3 runs (16 to 32 atoms): 140 to 630 s each on 32 vCPUs (AMD EPYC).", "dielectric-dependent hybrid single point in VASP (32 atoms): 713 s on 32 vCPUs (AMD EPYC).", "PBEsol relaxation in VASP, 4 runs (16 atoms): 27 to 214 s each on 16 vCPUs (AMD EPYC, Intel Xeon).", "PBEsol forces on displaced atoms in VASP, 2 runs (16 atoms): 86 to 486 s each on 16 vCPUs (AMD EPYC).", "r²SCAN+rVV10 relaxation in VASP, 2 runs (16 atoms): 439 to 1,218 s each on 16 vCPUs (AMD EPYC).", "PBEsol permittivity and Born charges by perturbation theory in VASP, 2 runs (16 atoms): 111 to 1,070 s each on 16 vCPUs (AMD EPYC, Intel Xeon).", "r²SCAN+rVV10 forces on displaced atoms in VASP, 3 runs (16 atoms): 383 to 1,448 s each on 16 vCPUs (AMD EPYC).", "LDA relaxation in VASP, 2 runs (16 atoms): 36 to 287 s each on 16 vCPUs (AMD EPYC, Intel Xeon).", "LDA forces on displaced atoms in VASP, 2 runs (16 atoms): 42 to 439 s each on 16 vCPUs (AMD EPYC).", "PBEsol levels on a fine mesh in VASP, 2 runs (16 atoms): 38 to 188 s each on 16 vCPUs (AMD EPYC, Intel Xeon)."]}